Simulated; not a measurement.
{"series": "The ions of NbF₃₋ₙClₙ, in the gas", "what_changes": "the number of F ligands that Cl replaces, n", "about": "These values are gathered from the members' own records, and the series may have further members that aren't given here. A pair of members is compared in the methods that have both. The methods disagree on it if two put it in opposite orders, each by more than any stated margin, and it's otherwise too close to tell if one is within that margin. Signs are counted likewise. A percentage is null where the mean size is within the margin. Agreement between methods doesn't show that they're right.", "quantities": [{"quantity": "the vertical ionisation energy, in eV", "methods_and_checks": ["Single points in PySCF, in a triple-zeta basis with diffuse functions (quadruple zeta for CCSD(T)), on ωB97X-D3(BJ) structures, with a shared spin–orbit shift and, unless the value is vertical, zero-point energy. A member may never have been made. The check that follows covers only the members that are marked as within it. On 24 measured vertical ionisation energies of transition metals' compounds (d⁰ and d¹⁰ halides and oxides, metallocenes and two carbonyls), ωB97M-V is off by a mean of 0.22 eV (2.3%), which passes the limit of 5% that was set beforehand, as do its trends."], "members": [{"member": "NbF3", "note": "The singlet of NbF3 lies too close to its triplet to be sure of its spin.", "ωB97M-V": 8.75, "PBE0-D3(BJ)": 8.8, "r²SCAN-D4": 8.57, "B2GP-PLYP-D3(BJ)": 8.67, "CCSD(T)": 8.71}, {"member": "NbF2Cl", "ωB97M-V": 8.69, "PBE0-D3(BJ)": 8.66, "r²SCAN-D4": 8.43, "B2GP-PLYP-D3(BJ)": 8.55, "CCSD(T)": 8.59}, {"member": "NbFCl2", "ωB97M-V": 8.52, "PBE0-D3(BJ)": 8.45, "r²SCAN-D4": 8.23, "B2GP-PLYP-D3(BJ)": 8.32, "CCSD(T)": 8.38}, {"member": "NbCl3", "ωB97M-V": 8.34, "PBE0-D3(BJ)": 8.25, "r²SCAN-D4": 8.05, "B2GP-PLYP-D3(BJ)": 8.11, "CCSD(T)": 8.18}], "agreement": {"margin": 0.05, "all methods": {"on_each_member's_sign": {"agree": 4, "disagree": 0}, "on_each_pair's_order": {"agree": 6, "disagree": 0}}, "PBE0-D3(BJ) against ωB97M-V": {"on_each_member's_sign": {"agree": 4, "disagree": 0}, "on_each_pair's_order": {"agree": 6, "disagree": 0}, "mean_difference": -0.035, "mean_absolute_difference_as_percent_of_the_mean_size": 0.7, "mean_absolute_difference_in_changes_between_members_as_percent_of_their_mean_size": 32.9}, "r²SCAN-D4 against ωB97M-V": {"on_each_member's_sign": {"agree": 4, "disagree": 0}, "on_each_pair's_order": {"agree": 6, "disagree": 0}, "mean_difference": -0.255, "mean_absolute_difference_as_percent_of_the_mean_size": 3.0, "mean_absolute_difference_in_changes_between_members_as_percent_of_their_mean_size": 25.7}, "B2GP-PLYP-D3(BJ) against ωB97M-V": {"on_each_member's_sign": {"agree": 4, "disagree": 0}, "on_each_pair's_order": {"agree": 6, "disagree": 0}, "mean_difference": -0.162, "mean_absolute_difference_as_percent_of_the_mean_size": 1.9, "mean_absolute_difference_in_changes_between_members_as_percent_of_their_mean_size": 36.4}, "CCSD(T) against ωB97M-V": {"on_each_member's_sign": {"agree": 4, "disagree": 0}, "on_each_pair's_order": {"agree": 6, "disagree": 0}, "mean_difference": -0.11, "mean_absolute_difference_as_percent_of_the_mean_size": 1.3, "mean_absolute_difference_in_changes_between_members_as_percent_of_their_mean_size": 28.6}}}, {"quantity": "the adiabatic ionisation energy, in eV", "methods_and_checks": ["Single points in PySCF, in a triple-zeta basis with diffuse functions (quadruple zeta for CCSD(T)), on ωB97X-D3(BJ) structures, with a shared spin–orbit shift and, unless the value is vertical, zero-point energy. A member may never have been made. Each ion has the lowest form that any start reached. Other isomers weren't searched for, and may lie lower. The check that follows covers only the members that are marked as within it. On 23 measured adiabatic ionisation energies of transition metals' compounds (small oxides, carbonyls, Cp compounds and three monofluorides), ωB97M-V is off by a mean of 0.22 eV (2.9%), which passes the limit of 5% that was set beforehand, as do its trends."], "members": [{"member": "NbF3", "note": "The singlet of NbF3 lies too close to its triplet to be sure of its spin.", "ωB97M-V": 8.33, "PBE0-D3(BJ)": 8.33, "r²SCAN-D4": 8.19, "B2GP-PLYP-D3(BJ)": 8.29, "CCSD(T)": 8.32}, {"member": "NbF2Cl", "ωB97M-V": 8.39, "PBE0-D3(BJ)": 8.34, "r²SCAN-D4": 8.18, "B2GP-PLYP-D3(BJ)": 8.29, "CCSD(T)": 8.33}, {"member": "NbFCl2", "ωB97M-V": 8.28, "PBE0-D3(BJ)": 8.2, "r²SCAN-D4": 8.04, "B2GP-PLYP-D3(BJ)": 8.12, "CCSD(T)": 8.18}, {"member": "NbCl3", "ωB97M-V": 8.1, "PBE0-D3(BJ)": 8.01, "r²SCAN-D4": 7.86, "B2GP-PLYP-D3(BJ)": 7.9, "CCSD(T)": 7.98}], "agreement": {"margin": 0.05, "all methods": {"on_each_member's_sign": {"agree": 4, "disagree": 0}, "on_each_pair's_order": {"agree": 4, "disagree": 0, "too_close_to_tell": 2}}, "PBE0-D3(BJ) against ωB97M-V": {"on_each_member's_sign": {"agree": 4, "disagree": 0}, "on_each_pair's_order": {"agree": 4, "disagree": 0, "too_close_to_tell": 2}, "mean_difference": -0.055, "mean_absolute_difference_as_percent_of_the_mean_size": 0.7, "mean_absolute_difference_in_changes_between_members_as_percent_of_their_mean_size": 32.6}, "r²SCAN-D4 against ωB97M-V": {"on_each_member's_sign": {"agree": 4, "disagree": 0}, "on_each_pair's_order": {"agree": 4, "disagree": 0, "too_close_to_tell": 2}, "mean_difference": -0.208, "mean_absolute_difference_as_percent_of_the_mean_size": 2.5, "mean_absolute_difference_in_changes_between_members_as_percent_of_their_mean_size": 35.9}, "B2GP-PLYP-D3(BJ) against ωB97M-V": {"on_each_member's_sign": {"agree": 4, "disagree": 0}, "on_each_pair's_order": {"agree": 4, "disagree": 0, "too_close_to_tell": 2}, "mean_difference": -0.125, "mean_absolute_difference_as_percent_of_the_mean_size": 1.5, "mean_absolute_difference_in_changes_between_members_as_percent_of_their_mean_size": 58.7}, "CCSD(T) against ωB97M-V": {"on_each_member's_sign": {"agree": 4, "disagree": 0}, "on_each_pair's_order": {"agree": 4, "disagree": 0, "too_close_to_tell": 2}, "mean_difference": -0.0725, "mean_absolute_difference_as_percent_of_the_mean_size": 0.9, "mean_absolute_difference_in_changes_between_members_as_percent_of_their_mean_size": 40.2}}}, {"quantity": "the adiabatic electron affinity, in eV", "methods_and_checks": ["Single points in PySCF, in a triple-zeta basis with diffuse functions (quadruple zeta for CCSD(T)), on ωB97X-D3(BJ) structures, with a shared spin–orbit shift and, unless the value is vertical, zero-point energy. A member may never have been made. Each ion has the lowest form that any start reached. Other isomers weren't searched for, and may lie lower. The check that follows covers only the members that are marked as within it. On 36 measured adiabatic electron affinities of transition metals' compounds (mostly oxides and carbonyls, with only two halides), ωB97M-V is off by a mean of 0.20 eV (9.8%), which passes the limit of 12% that was set beforehand, as do its trends."], "members": [{"member": "NbF3", "note": "The methods disagree on the spin of NbF3⁻: the quartet is lower in PBE0-D3(BJ) and r²SCAN-D4, by up to 0.12 eV. The relaxed NbF3⁻ is taken as the doublet in every method. The singlet of NbF3 lies too close to its triplet to be sure of its spin.", "ωB97M-V": 1.06, "PBE0-D3(BJ)": 0.92, "r²SCAN-D4": 0.91, "B2GP-PLYP-D3(BJ)": 1.06, "CCSD(T)": 1.14}, {"member": "NbF2Cl", "note": "The doublet of NbF2Cl⁻ lies too close to its quartet to be sure of its spin.", "ωB97M-V": 1.29, "PBE0-D3(BJ)": 1.32, "r²SCAN-D4": 1.27, "B2GP-PLYP-D3(BJ)": 1.26, "CCSD(T)": 1.29}, {"member": "NbFCl2", "ωB97M-V": 1.73, "PBE0-D3(BJ)": 1.72, "r²SCAN-D4": 1.65, "B2GP-PLYP-D3(BJ)": 1.66, "CCSD(T)": 1.71}, {"member": "NbCl3", "ωB97M-V": 2.17, "PBE0-D3(BJ)": 2.11, "r²SCAN-D4": 2.02, "B2GP-PLYP-D3(BJ)": 2.05, "CCSD(T)": 2.12}], "agreement": {"margin": 0.05, "all methods": {"on_each_member's_sign": {"agree": 4, "disagree": 0}, "on_each_pair's_order": {"agree": 6, "disagree": 0}}, "PBE0-D3(BJ) against ωB97M-V": {"on_each_member's_sign": {"agree": 4, "disagree": 0}, "on_each_pair's_order": {"agree": 6, "disagree": 0}, "mean_difference": -0.045, "mean_absolute_difference_as_percent_of_the_mean_size": 3.8, "mean_absolute_difference_in_changes_between_members_as_percent_of_their_mean_size": 14.9}, "r²SCAN-D4 against ωB97M-V": {"on_each_member's_sign": {"agree": 4, "disagree": 0}, "on_each_pair's_order": {"agree": 6, "disagree": 0}, "mean_difference": -0.1, "mean_absolute_difference_as_percent_of_the_mean_size": 6.4, "mean_absolute_difference_in_changes_between_members_as_percent_of_their_mean_size": 12.2}, "B2GP-PLYP-D3(BJ) against ωB97M-V": {"on_each_member's_sign": {"agree": 4, "disagree": 0}, "on_each_pair's_order": {"agree": 6, "disagree": 0}, "mean_difference": -0.055, "mean_absolute_difference_as_percent_of_the_mean_size": 3.5, "mean_absolute_difference_in_changes_between_members_as_percent_of_their_mean_size": 10.6}, "CCSD(T) against ωB97M-V": {"on_each_member's_sign": {"agree": 4, "disagree": 0}, "on_each_pair's_order": {"agree": 6, "disagree": 0}, "mean_difference": 0.0025, "mean_absolute_difference_as_percent_of_the_mean_size": 2.4, "mean_absolute_difference_in_changes_between_members_as_percent_of_their_mean_size": 10.9}}}, {"quantity": "the peak of the total cross section for ionisation by electrons, in Å²", "methods_and_checks": ["The binary-encounter-Bethe (BEB) model, on PySCF's Hartree–Fock orbitals with its threshold moved to DFT's ionisation energy, or on G₀W₀'s levels from ωB97X-D3(BJ). Both have core potentials beyond Ne. On 1 measured peak cross section of a transition metal's compound, BEB on Hartree–Fock's levels is off by 0.30 Å² (2.0%), but that is too few to judge."], "members": [{"member": "NbF3", "note": "The singlet of NbF3 lies too close to its triplet to be sure of its spin.", "BEB on Hartree–Fock's levels": 6.8, "BEB on G₀W₀'s levels": 8.23}, {"member": "NbF2Cl", "BEB on Hartree–Fock's levels": 8.86, "BEB on G₀W₀'s levels": 10.4}, {"member": "NbFCl2", "BEB on Hartree–Fock's levels": 11.0, "BEB on G₀W₀'s levels": 12.8}, {"member": "NbCl3", "BEB on Hartree–Fock's levels": 13.2, "BEB on G₀W₀'s levels": 15.2}], "agreement": {"BEB on G₀W₀'s levels against BEB on Hartree–Fock's levels": {"on_each_member's_sign": {"agree": 4, "disagree": 0}, "on_each_pair's_order": {"agree": 6, "disagree": 0}, "mean_difference": 1.69, "mean_absolute_difference_as_percent_of_the_mean_size": 17.0, "mean_absolute_difference_in_changes_between_members_as_percent_of_their_mean_size": 9.2}}}, {"quantity": "the mean static electronic polarisability, in Å³", "methods_and_checks": ["ωB97M-V without its VV10 term, in PySCF, with all electrons in x2c-TZVPPall and diffuse functions. The polarisability is the electronic part alone, from the dipole in small static fields. The check that follows covers only the members that are marked as within it. On 16 measured polarisabilities (of hydrides, halides, three metallocenes and OsO4), ωB97M-V is off by a mean of 0.31 Å³ (3.6%), which passes the limit of 6% that was set beforehand, as do its trends."], "members": [{"member": "NbF3", "note": "The singlet of NbF3 lies too close to its triplet to be sure of its spin.", "ωB97M-V": 5.96}, {"member": "NbF2Cl", "ωB97M-V": 8.1}, {"member": "NbFCl2", "ωB97M-V": 10.5}, {"member": "NbCl3", "ωB97M-V": 13.2}]}]}